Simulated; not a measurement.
{"material": "amorphous Y₂O₃", "defect": "Si in place of Y", "method": "These results are calculated by density functional theory, in the hybrid HSE06 unless a key names another functional. The film is modelled by 6 periodic cells, with no surface, which were chosen from 12 for a low energy and a wide gap. First the learned potential PET-MAD-S 1.6 quenched them from the melt at about 600 K/ps, with springs to keep hot anions from pairing. r²SCAN then aged each by keeping whichever of over 100 local disturbances lowered it, and r²SCAN+rVV10 relaxed it to zero stress. Plain r²SCAN then relaxed its atoms once more. Each site is a random Y atom of a cell. The film only relaxes about the defect, and isn't melted or annealed with it, so an impurity that was there during growth may be bonded otherwise. Our plane-wave PAW DFT code relaxed each charge at fixed volume and spin, first in r²SCAN (500 eV) from distorted starts and from the neighbouring charges' structures, and then in HSE06 (450 eV) from the best of those, at the k-point (¼, ¼, ¼), with Γ too for the band edges. Spin–orbit coupling and zero-point motion are left out. Charged cells have Kumagai and Oba's correction, and vertical levels that of Gake et al., both in our own code, with the film's dielectric constants from perturbation theory in r²SCAN, at Γ in one to three of its cells.", "known_error": "In our tests, mostly on vacancies, H and main-group guests in oxides and nitrides, a site's thermodynamic level in HSE06 moved by 0.05 eV in VASP at the same structures (root mean square), by 0.2 in a cell four times as large, and by 0.2 with 60% more starts, which moved a mean of six sites by 0.1. Most hardly moved, and a few by 1 eV or more. Those starts moved HSE06's vertical levels by 0.4 eV, and formation energies in both HSE06 and r²SCAN by 0.2, apart from two sites in Si₃N₄. Where we compared them, HSE06's gaps of such cells lay from about 1.5 eV under measured ones (SiO₂ and AlN) to about 1 over (Nb₂O₅), so whether a level near an edge is in a real film's gap isn't settled.", "check_against_measurements": "In HSE06, eleven vertical levels in amorphous oxides were 0.9 eV from measured absorption, photoemission and detrapping energies (root mean square), which misses our bar of 0.6, though an absorption also has the attraction that these leave out. The error in a change was 1.2 eV, against 2.1 for predicting none. HSE06's thermodynamic levels in two silicate glasses failed against redox potentials in melts: under 80% of pairs were in order, and changes were worse than predicting none. A melt compensates each charge and these cells don't, and the errors follow the defect's charge, by about 1 eV for each unit.", "definitions": "A level is the Fermi level at which two relaxed charges are equal in energy, whatever barrier lies between them. A vertical level keeps the atoms of its first charge, and has no attraction between electron and hole. Each method's edges are its own highest filled and lowest empty levels of the same cell with nothing added. They can be tail states, and they and the film's own traps can lie on the miscoordinated atoms that a fast quench leaves. U is the level at which a charge gains an electron less that at which it loses one. It is given only at sites where every carrier is on or beside the defect, and the spin on the Si changes in both steps with no bond between anions made or broken, so its mean needn't be the difference of the mean levels. A carrier counts as spread if under about half of it lies in a sphere of 15 atoms' volume. So small a cell can't hold a shallow, hydrogen-like state. A state with no unpaired electron is spin-restricted. Each method has its own state of each charge, which is the lowest that it found, except that one with a spread carrier has to be 0.7 eV lower to count, and one with a carrier trapped elsewhere 0.5 eV. Charges that weren't tried can be lower, as the film itself can trap further carriers. A bond is any contact within 0.45 Å of the covalent radii's sum that no third atom bridges at over 80°. Formation energies have the Fermi level at the method's own valence edge, and exchange atoms with Si and hcp Y. They leave out what the glass itself gained, where undoing the defect shows a gain. If the Si held all the change, its formal valence would be the charge plus 3. An atom's spin or share is that in its Voronoi cell.", "charges_tried": ["+1", "0", "−1"], "site": "4 of 6", "place_angstrom": [8.94, 4.13, 6.38], "bonds_of_the_Y_that_was_there_in_r2scan": "O at 2.20, O at 2.22, O at 2.24, O at 2.27, O at 2.32, O at 2.76 Å", "the_host_cells_atoms_by_number_of_bonds_in_r2scan": {"O": {"3": 7, "4": 48, "5": 8}, "Y": {"5": 6, "6": 29, "7": 7}}, "structure_before_relaxing_made_from_the_r2scan_host": {"lattice_angstrom": [[11.594, -0.158, -0.03], [-0.158, 11.712, -0.091], [-0.03, -0.091, 11.628]], "positions_angstrom": {"O1": [4.39, 6.68, 3.9], "O2": [10.88, 5.79, 2.07], "O3": [1.93, 5.05, 7.48], "O4": [9.68, 0.1, 11.37], "O5": [0.72, 8.98, 9.62], "O6": [5.37, 1.79, 9.56], "O7": [0.29, 10.9, 3.52], "O8": [0.18, 8.76, 1.19], "O9": [7.73, 2.77, 11.01], "O10": [10.01, 2.57, 5.03], "O11": [1.14, 5.57, 4.32], "O12": [6.66, 1.87, 1.87], "O13": [0.48, 2.6, 2.66], "O14": [7.68, 0.02, 6.76], "O15": [8.54, 6.79, 9.41], "O16": [3.58, 3.66, 2.06], "O17": [2.38, 5.71, 10.26], "O18": [1.54, 11.53, 9.18], "O19": [6.56, 8.72, 9.88], "O20": [8.72, 8.84, 0.97], "O21": [1.76, 1.7, 5.58], "O22": [1.97, 10.77, 6.44], "O23": [4.76, 10.24, 6.23], "O24": [10.82, 11.15, 5.95], "O25": [6.28, 10.77, 0.53], "O26": [9.21, 3.2, 2.23], "O27": [9.63, 9.56, 9.36], "O28": [0.84, 0.33, 0.73], "O29": [6.23, 0.5, 4.26], "O30": [7.48, 0.05, 9.66], "O31": [5.68, 4.64, 11.5], "O32": [7.42, 6.74, 3.65], "O33": [5.56, 7.8, 0.81], "O34": [5.82, 6.02, 9.13], "O35": [4.19, 10.88, 9.27], "O36": [10.77, 8.25, 3.87], "O37": [3.43, 8.11, 9.63], "O38": [5.31, 9.52, 3.33], "O39": [3.22, 0.29, 3.03], "O40": [2.27, 8.83, 3.68], "O41": [8.28, 9.53, 3.79], "O42": [7.39, 3.72, 4.83], "O43": [11.19, 6.35, 10.61], "O44": [7.76, 6.03, 6.47], "O45": [10.81, 8.04, 6.69], "O46": [4.17, 4.03, 8.59], "O47": [10.67, 3.0, 10.52], "O48": [2.32, 2.97, 11.19], "O49": [10.62, 0.36, 8.65], "O50": [9.75, 0.49, 2.88], "O51": [7.94, 8.93, 6.53], "O52": [10.19, 5.5, 5.2], "O53": [8.29, 3.45, 8.44], "O54": [8.42, 5.64, 0.22], "O55": [2.51, 6.45, 1.53], "O56": [10.79, 5.18, 8.13], "O57": [5.07, 7.06, 6.66], "O58": [4.27, 4.22, 5.29], "O59": [1.73, 2.42, 8.47], "O60": [4.15, 0.89, 0.37], "O61": [2.11, 7.94, 6.68], "O62": [3.02, 9.3, 0.65], "O63": [4.23, 1.31, 7.05], "Y64": [3.68, 6.21, 8.37], "Y65": [5.33, 0.02, 2.38], "Y66": [9.11, 1.6, 9.6], "Y67": [3.55, 0.23, 5.35], "Y68": [3.92, 8.02, 2.21], "Y69": [0.77, 7.26, 2.89], "Y70": [1.0, 4.16, 9.49], "Y71": [9.22, 10.59, 7.34], "Y72": [4.72, 9.48, 10.86], "Y73": [3.13, 3.23, 6.86], "Y74": [3.54, 4.79, 0.21], "Y75": [6.14, 3.82, 9.36], "Y76": [6.92, 7.51, 7.88], "Y77": [3.85, 8.34, 5.41], "Y78": [7.03, 8.42, 2.4], "Y79": [6.1, 5.54, 5.08], "Y80": [0.47, 6.19, 6.41], "Y81": [2.49, 9.68, 8.36], "Y82": [11.37, 10.82, 10.29], "Y83": [10.52, 1.73, 1.11], "Y84": [9.99, 10.01, 2.58], "Y85": [6.73, 6.69, 10.93], "Y86": [9.45, 4.77, 9.9], "Y87": [1.67, 7.62, 11.09], "Y88": [0.85, 0.73, 7.45], "Y89": [3.23, 1.34, 9.87], "Y90": [10.04, 7.06, 0.66], "Y91": [11.47, 1.03, 4.34], "Y92": [8.06, 10.09, 10.83], "Y93": [10.78, 4.19, 3.5], "Y94": [8.01, 1.88, 3.8], "Y95": [0.48, 9.55, 5.36], "Y96": [1.67, 10.49, 1.93], "Y97": [2.44, 1.93, 1.51], "Y98": [6.29, 1.05, 11.37], "Y99": [6.71, 10.37, 5.14], "Y100": [7.39, 3.91, 1.21], "Y101": [3.11, 4.91, 3.69], "Y102": [10.52, 7.62, 8.84], "Y103": [9.03, 7.47, 5.1], "Y104": [5.82, 0.15, 8.03], "Si105": [8.94, 4.13, 6.38]}}, "gap_in_hse06_ev": 5.15, "gap_in_r2scan_ev": 4.18, "levels": [{"charges": "+1/0", "above_valence_edge_in_hse06_ev": 4.63, "below_conduction_edge_in_hse06_ev": 0.52, "above_valence_edge_in_r2scan_ev": 3.75}, {"charges": "0/−1", "above_valence_edge_in_hse06_ev": 3.24, "below_conduction_edge_in_hse06_ev": 1.91, "above_valence_edge_in_r2scan_ev": 2.59}, {"charges": "+1/−1", "above_valence_edge_in_hse06_ev": 3.94, "below_conduction_edge_in_hse06_ev": 1.21, "above_valence_edge_in_r2scan_ev": 3.17}], "vertical_levels": [{"from_charge": "0", "to_charge": "+1", "above_valence_edge_in_hse06_ev": 0.91, "below_conduction_edge_in_hse06_ev": 4.24}, {"from_charge": "0", "to_charge": "−1", "above_valence_edge_in_hse06_ev": 4.63, "below_conduction_edge_in_hse06_ev": 0.53}, {"from_charge": "−1", "to_charge": "0", "above_valence_edge_in_hse06_ev": 1.84, "below_conduction_edge_in_hse06_ev": 3.31}], "u_by_charge_in_hse06_ev": {"0": -1.39}, "states_in_hse06": [{"charge": "+1", "unpaired_electrons": 0, "lowest_of_the_charges_tried_at_fermi_levels": "below 3.94 eV", "formation_energy_in_r2scan_ev": 0.44, "correction_included_in_hse06_ev": -0.04, "bonds_of_the_added_Si": "O at 1.64, O at 1.67, O at 1.67, O at 1.68 Å", "unpaired_electrons_tried_in_either_method": [0], "starts": {"HSE06": 1, "r²SCAN": 11}, "largest_force_ev_per_angstrom": 0.021, "relaxed_positions_of_atoms_that_moved_over_0.15_angstrom": {"O1": [4.26, 6.63, 3.99], "O2": [10.71, 5.81, 2.28], "O3": [2.09, 4.97, 7.45], "O4": [9.68, 0.23, 11.27], "O6": [5.22, 2.06, 9.37], "O9": [7.77, 2.96, 10.64], "O10": [10.06, 2.35, 4.86], "O11": [0.96, 5.51, 4.41], "O12": [6.64, 1.94, 1.61], "O25": [6.22, 10.92, 0.38], "O29": [6.5, 0.44, 4.04], "O32": [7.35, 6.63, 3.87], "O34": [5.73, 6.14, 9.21], "O36": [10.74, 8.16, 3.99], "O38": [5.32, 9.37, 3.4], "O41": [8.29, 9.35, 3.86], "O42": [7.59, 3.75, 5.31], "O43": [11.17, 6.48, 10.76], "O44": [7.72, 5.97, 6.62], "O46": [4.91, 4.46, 7.44], "O47": [10.73, 3.07, 10.33], "O52": [9.92, 5.12, 5.68], "O53": [8.49, 3.83, 7.92], "O56": [11.14, 5.4, 8.4], "O57": [5.14, 7.21, 6.66], "O58": [4.22, 3.98, 4.88], "O59": [1.98, 2.4, 8.4], "O61": [2.24, 7.85, 6.82], "O63": [4.4, 1.31, 6.74], "Y64": [3.69, 6.33, 8.24], "Y65": [5.4, 0.17, 2.24], "Y73": [3.31, 3.2, 6.7], "Y75": [6.23, 3.99, 9.03], "Y78": [7.01, 8.23, 2.53], "Y79": [5.82, 5.43, 5.34], "Y80": [0.49, 6.11, 6.56], "Y86": [9.56, 4.86, 9.84], "Y93": [10.7, 4.12, 3.66], "Y94": [8.16, 1.9, 3.89], "Y98": [6.23, 1.2, 11.14], "Y100": [7.46, 3.89, 1.01], "Y101": [2.95, 4.92, 3.58], "Si105": [8.53, 4.54, 6.4]}}, {"charge": "0", "unpaired_electrons": 1, "carriers": "on or beside the defect", "formation_energy_in_r2scan_ev": 4.18, "bonds_of_the_added_Si": "O at 1.63, O at 1.65, O at 1.65, Y at 3.02 Å", "atoms_with_most_spin": [{"atom": "Si105", "spin": 0.54}, {"atom": "Y86", "spin": 0.11, "from_the_added_atom_angstrom": 3.0, "bonds": "O at 2.15, O at 2.17, O at 2.22, O at 2.24, O at 2.29, Si at 3.02 Å"}], "unpaired_electrons_tried_in_either_method": [1], "starts": {"HSE06": 1, "r²SCAN": 16}, "largest_force_ev_per_angstrom": 0.041, "relaxed_positions_of_atoms_that_moved_over_0.15_angstrom": {"O2": [10.9, 5.69, 1.88], "O3": [2.05, 5.05, 7.34], "O4": [9.91, -0.54, 12.04], "O6": [5.2, 1.89, 9.56], "O7": [0.09, 10.92, 3.43], "O9": [8.35, 2.24, 11.59], "O12": [6.56, 1.86, 2.01], "O13": [0.19, 2.4, 2.58], "O15": [8.75, 6.62, 9.93], "O16": [3.41, 3.68, 2.04], "O17": [2.62, 5.67, 10.13], "O19": [6.63, 8.67, 10.0], "O20": [8.64, 8.63, 0.99], "O25": [6.25, 10.9, 0.43], "O26": [9.01, 3.17, 2.58], "O28": [1.22, 0.25, 0.49], "O29": [6.02, 0.39, 4.27], "O31": [5.77, 4.35, 11.41], "O32": [7.32, 6.56, 4.21], "O34": [5.75, 6.13, 9.24], "O38": [5.32, 9.36, 3.42], "O41": [8.23, 9.22, 3.79], "O42": [7.58, 3.69, 5.23], "O43": [11.52, 6.5, 10.61], "O44": [8.01, 6.1, 7.01], "O46": [4.78, 4.49, 7.46], "O47": [10.54, 3.45, 9.62], "O49": [10.63, 0.41, 8.83], "O50": [9.37, 0.4, 3.21], "O52": [9.96, 5.23, 5.14], "O53": [7.83, 3.27, 8.68], "O54": [7.94, 5.96, 1.14], "O56": [11.17, 5.65, 8.04], "O57": [5.2, 7.24, 6.68], "O58": [4.29, 4.0, 4.91], "O59": [1.94, 2.5, 8.46], "O61": [2.33, 7.85, 6.78], "O63": [4.34, 1.37, 6.87], "Y64": [3.69, 6.38, 8.22], "Y66": [9.13, 1.84, 9.58], "Y69": [0.66, 7.29, 2.75], "Y70": [0.97, 4.35, 9.32], "Y71": [9.14, 10.74, 7.47], "Y73": [3.19, 3.23, 6.67], "Y75": [5.89, 3.91, 9.14], "Y76": [6.89, 7.65, 8.02], "Y78": [7.11, 7.82, 2.52], "Y79": [5.95, 5.38, 5.53], "Y80": [0.66, 6.32, 6.31], "Y83": [9.96, 1.48, 1.42], "Y84": [9.83, 9.87, 2.47], "Y85": [6.72, 6.62, 11.06], "Y86": [9.22, 4.93, 8.56], "Y89": [3.12, 1.25, 10.06], "Y90": [9.92, 6.85, 0.38], "Y91": [11.35, 0.96, 4.43], "Y93": [10.85, 4.17, 3.31], "Y94": [7.73, 1.77, 3.98], "Y101": [3.09, 5.03, 3.58], "Y102": [10.74, 7.71, 8.89], "Y103": [9.0, 7.45, 5.3], "Si105": [9.12, 3.93, 5.71]}}, {"charge": "−1", "unpaired_electrons": 0, "carriers": "on or beside the defect", "lowest_of_the_charges_tried_at_fermi_levels": "above 3.94 eV", "formation_energy_in_r2scan_ev": 6.77, "correction_included_in_hse06_ev": 0.16, "bonds_of_the_added_Si": "O at 1.70, O at 1.71, O at 1.74, Y at 2.84 Å", "unpaired_electrons_tried_in_either_method": [0, 2], "starts": {"HSE06": 1, "r²SCAN": 34}, "largest_force_ev_per_angstrom": 0.008, "relaxed_positions_of_atoms_that_moved_over_0.15_angstrom": {"O2": [10.87, 5.69, 1.9], "O3": [2.04, 5.03, 7.31], "O4": [9.93, -0.58, 12.03], "O6": [5.17, 1.87, 9.56], "O7": [0.1, 10.89, 3.44], "O9": [8.38, 2.17, 11.58], "O12": [6.55, 1.89, 1.98], "O13": [0.22, 2.39, 2.57], "O15": [8.76, 6.65, 9.93], "O16": [3.4, 3.69, 2.05], "O17": [2.61, 5.66, 10.11], "O20": [8.62, 8.62, 0.99], "O25": [6.25, 10.9, 0.43], "O26": [9.04, 3.16, 2.5], "O28": [1.22, 0.26, 0.48], "O29": [6.09, 0.4, 4.26], "O31": [5.73, 4.36, 11.44], "O32": [7.32, 6.54, 4.21], "O34": [5.71, 6.15, 9.26], "O36": [10.76, 8.1, 3.95], "O38": [5.33, 9.37, 3.41], "O41": [8.24, 9.2, 3.79], "O42": [7.68, 3.67, 5.23], "O43": [11.52, 6.51, 10.65], "O44": [7.96, 6.12, 7.02], "O46": [4.77, 4.49, 7.47], "O47": [10.53, 3.44, 9.67], "O49": [10.64, 0.4, 8.82], "O50": [9.41, 0.39, 3.16], "O52": [10.03, 5.2, 5.19], "O53": [7.75, 3.34, 8.9], "O54": [7.93, 5.95, 1.13], "O56": [11.2, 5.66, 8.1], "O57": [5.19, 7.22, 6.67], "O58": [4.33, 4.0, 4.93], "O59": [1.94, 2.49, 8.46], "O61": [2.31, 7.85, 6.75], "O63": [4.35, 1.36, 6.85], "Y64": [3.67, 6.37, 8.19], "Y66": [9.13, 1.84, 9.54], "Y69": [0.66, 7.27, 2.75], "Y70": [0.96, 4.34, 9.32], "Y71": [9.16, 10.71, 7.46], "Y73": [3.2, 3.22, 6.66], "Y75": [5.8, 3.93, 9.2], "Y76": [6.86, 7.66, 8.0], "Y78": [7.1, 7.81, 2.53], "Y79": [6.05, 5.31, 5.57], "Y80": [0.59, 6.27, 6.31], "Y83": [10.01, 1.47, 1.38], "Y84": [9.84, 9.86, 2.46], "Y86": [9.2, 4.89, 8.53], "Y87": [1.81, 7.61, 11.05], "Y89": [3.1, 1.24, 10.08], "Y90": [9.91, 6.84, 0.39], "Y94": [7.8, 1.82, 3.96], "Y102": [10.72, 7.69, 8.92], "Y103": [9.0, 7.39, 5.32], "Si105": [9.23, 3.82, 5.91]}}]}